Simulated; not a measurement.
{"formula": "Y2CuSb", "space_group": "Amm2", "property": "Bader charges", "method": {"name": "r²SCAN, with Bader's analysis of the density", "program": "our DFT code", "known_error": "In our tests on over 100 crystals, our DFT code's and VASP's mean charges of an element differed by 0.01 e in the median, and by about 0.3 e at most, in perchlorates, where our DFT code's match a calculation with all the electrons."}, "notes": ["A Bader charge is not an oxidation state: in a salt it's usually smaller, and in an alloy it also counts how the atoms share the space.", "Our own script averages the atoms' charges, and gives any maximum of the density on a bond between two like atoms of a non-metal or metalloid to those atoms.", "Electrons between the atoms, as in an electride, count as an atom's unless the density has a maximum there.", "The values leave out spin–orbit coupling.", "The remaining notes are on the crystal's structure and ground state.", "r²SCAN can give a metal moments that are too large, or that the real one lacks, and can choose the wrong order."], "values": {"mean_charges_e": {"Y": 1.56, "Cu": -1.38, "Sb": -1.74}, "mean_basin_volumes_Å3": {"Y": 18.0, "Cu": 26.8, "Sb": 35.8}}, "structure": {"cell": {"a": 4.182, "b": 4.192, "c": 11.229}, "sites": [["Y", "2a", 0, 0, 0], ["Y", "2b", 0.5, 0, 0.2946], ["Cu", "2a", 0, 0, 0.7366], ["Sb", "2b", 0.5, 0, 0.5809]], "relaxed_in": "r²SCAN", "starting_structure": "a calculated one from the Alexandria database"}, "ground_state": {"method": "r²SCAN", "program": "our DFT code", "energy_above_hull_meV_per_atom": 53, "magnetic_order": "antiferromagnetic"}, "run_times": {"this_property": ["Our DFT code, r²SCAN single point with Bader charges (8 atoms, 1,080 k-points, spin-polarised): 80 s on 16 vCPUs (AMD EPYC)."]}}